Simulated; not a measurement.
{"material": "amorphous SiO₂/largely crystalline HfO₂ with an oxide layer of 50% Eu and 50% Lu, at 10.9×10¹⁴ cations/cm²", "family": "thinner and thicker dipole layers between amorphous silica and largely crystalline hafnia", "design": {"dopant": "Eu", "codopant": "Lu", "share": 50, "cations": 12}, "added_cations_1e14_per_cm2": {"Eu": 5.44, "Lu": 5.44}, "method": "Learned potentials made this structure. NEP89 quenched the two films, and PET-MAD relaxed them, and then, with every mass set to 25 u, melted the middle of the stack at 5000 K, held it at 3200 K for 4.5 ps, cooled it to 1400 K in 9 ps and then to 100 K, and relaxed it. r²SCAN in VASP at 420 eV (PAW, Γ point, dipole correction) then relaxed it for up to 12 steps, towards 0.12 eV/Å. Atoms tagged 0 stayed where the potentials put them, and those tagged 2 moved as one body. A threshold shift is the vacuum step of a blank, which is the same stack with a layer of HfO₂, less this stack's. The learned potential is poor for open 4f shells, so it melted Y in place of Eu, and only the DFT relaxation tells the two apart. There Eu is trivalent, with its 4f electrons held in the core, so their levels are left out of the gap. Our DFT code has no PAW file of Eu, Gd or Yb with 4f in the core, so VASP calculated these cells. The undoped ones are our DFT code's. The blank's layer has as many cations as this one. What HSE06 adds to the blank is taken from a blank with eight. No cell was tested for whether bonds still join the silica to the hafnia.", "check_against_measurements": "At this dose the method failed its check. With La, Al and Y, mean shifts from the blank were 0.37 V off, where predicting no shift gives 0.29, though the three came out in the measured order. From the stack with no layer, which wasn't the check's zero, they were 0.20 V off. The measured values were interpolated or scaled from other doses, and the other elements and quantities are unchecked at this one. No measured shift was compared for Eu. No measured shift was compared for Lu.", "limits": "There is no silicon channel, gate metal or fixed charge, and the layer was put at the interface by hand. The potentials have no explicit long-range electrostatics. PET-MAD's energies favour large dipoles more than r²SCAN's do, so it probably exaggerates differences between layers. The slab's free faces can set its gap. The melt's height is fixed by an assumed volume for each oxide, which the added thickness mostly repeats.", "note": "This is one small glass. Its step scatters from glass to glass by 0.6 to 1.2 V, depending on the layer, so only the mean of many is a prediction. A state's shares are of its weight inside VASP's PAW spheres, and another division would give other shares.", "zero_of_the_shifts": "The blank only adds HfO₂ to HfO₂, which should shift nothing, yet its vacuum step lies 0.41 ± 0.05 V from that of the stack with no layer, for an unknown cause. So the zero of these shifts is unsure by about that much, and those from the blank were mostly more negative than the measured ones.", "threshold_shift_of_all_cells_V": {"mean": -0.545, "standard_error": 0.083, "cells": 128, "mean_from_the_stack_with_no_layer": -0.135}, "r2SCAN": {"vacuum_step_hafnia_less_silica_eV": -2.307, "slab_gap_eV": 2.876, "highest_filled_state_shares": {"O": 0.93, "Si": 0.0, "Hf": 0.0, "Eu": 0.0, "Lu": 0.07}, "lowest_empty_state_shares": {"O": 0.22, "Si": 0.0, "Hf": 0.74, "Eu": 0.03, "Lu": 0.01}, "threshold_shift_V": 0.909, "largest_force_left_eV_per_angstrom": 0.452, "dopants": {"Eu": {"effective_coordination_number": 5.62, "oxygen_bond_angstrom": 2.319, "share_of_its_oxygens_on_Si": 0.39, "share_of_its_oxygens_on_Hf": 0.58}, "Lu": {"effective_coordination_number": 4.85, "oxygen_bond_angstrom": 2.171, "share_of_its_oxygens_on_Si": 0.52, "share_of_its_oxygens_on_Hf": 0.44}}, "Si_O_Si_bridges": 38, "oxygens_on_one_Si": 20, "O_O_bonds": 0}, "structure_from_the_learned_potentials": {"cell_angstrom": [10.5, 10.5, 31.0], "elements": "O Si O O O Si Si Si Si O O Si O O Si O O Si O O O Si O O O O O Si Si Si O O O O O Si O Si O Si O O O Si Si O O O Si Si O O Si O Si O O O O O O Si O O Si O O O O O O Si Hf O O Hf O Hf O Hf O O Hf O Hf O O O O O Hf Hf Hf O O Hf O O O Hf O Hf O Hf O O O O Hf Hf Hf Hf O Hf O O O Hf O O O O O Hf O Hf O O O O Hf O O O O Hf O O O O O Hf O O O O O O O Eu O Eu Eu O O Lu O O O Eu O Lu O Lu Eu O O Lu O Lu O O Lu Eu", "tags": "000101101000011110101101111000110100010111000001100111101000011001010111222211211122221111112221221122221111221112222112212122111112211121222211111111111111111111111111111111", "positions_angstrom": [[9.705, 2.914, 5.542], [5.353, 4.503, 6.953], [2.316, 9.972, 6.067], [6.36, 3.372, 10.743], [0.91, 6.389, 7.883], [10.453, 6.832, 11.244], [8.669, 4.463, 15.809], [0.956, 6.766, 6.284], [2.743, 9.724, 14.895], [6.154, 0.969, 8.148], [7.594, 1.298, 5.98], [10.492, 2.656, 8.692], [0.578, 3.699, 7.597], [7.21, 8.423, 10.743], [4.976, 2.685, 11.331], [4.659, 6.185, 16.187], [9.072, 0.533, 14.198], [9.18, 1.547, 6.319], [5.366, 9.916, 10.118], [6.654, 5.392, 6.574], [1.58, 3.59, 12.014], [6.023, 5.546, 16.849], [1.204, 1.643, 9.07], [8.61, 8.287, 15.727], [0.083, 7.894, 12.427], [5.142, 1.983, 12.75], [10.336, 5.34, 11.871], [7.882, 5.614, 7.579], [3.874, 9.891, 6.604], [2.011, 6.292, 9.068], [1.613, 10.429, 15.85], [6.504, 6.068, 10.336], [5.508, 2.968, 6.436], [1.324, 7.187, 10.313], [10.183, 0.298, 5.969], [0.75, 9.684, 6.532], [4.953, 0.424, 5.901], [7.66, 7.155, 9.883], [9.308, 1.839, 7.917], [2.669, 4.74, 11.545], [6.863, 10.355, 12.38], [4.092, 4.017, 11.6], [0.666, 5.363, 5.46], [6.073, 1.426, 6.583], [3.725, 6.947, 6.766], [9.153, 5.271, 6.734], [5.13, 4.514, 8.574], [2.354, 4.981, 9.938], [10.473, 3.725, 11.578], [10.303, 4.247, 6.276], [4.221, 5.457, 6.308], [10.127, 3.524, 9.995], [0.9, 0.072, 9.597], [4.779, 8.708, 12.306], [6.345, 4.582, 9.684], [3.804, 10.355, 8.168], [8.637, 3.046, 15.047], [2.442, 7.147, 5.83], [4.506, 8.368, 6.529], [0.769, 9.697, 8.166], [0.193, 8.203, 6.066], [6.025, 9.304, 11.445], [7.154, 5.066, 15.778], [7.91, 7.113, 8.23], [4.909, 0.551, 9.117], [2.776, 6.115, 12.451], [7.689, 4.542, 8.8], [4.428, 1.791, 10.07], [3.37, 6.848, 8.362], [5.812, 4.279, 17.895], [9.182, 6.917, 10.308], [8.505, 1.448, 15.382], [0.947, 6.464, 25.101], [0.938, 2.462, 23.533], [0.946, 4.987, 23.717], [4.445, 1.21, 25.114], [9.75, 1.023, 21.58], [0.585, 0.864, 17.325], [2.696, 5.314, 25.533], [0.782, 2.238, 21.328], [4.369, 1.859, 16.043], [7.695, 3.46, 19.81], [6.194, 3.873, 24.007], [6.197, 0.062, 25.54], [0.943, 1.207, 25.113], [7.943, 10.241, 23.719], [6.271, 0.945, 21.664], [2.71, 1.46, 21.466], [2.767, 8.824, 21.866], [7.961, 0.808, 19.763], [6.107, 4.812, 20.152], [4.651, 2.078, 21.355], [7.945, 6.463, 25.104], [4.441, 7.711, 23.526], [0.945, 10.242, 23.712], [2.766, 5.054, 19.838], [2.693, 2.504, 25.488], [7.94, 2.464, 23.528], [9.283, 1.25, 16.799], [0.972, 7.86, 17.913], [6.197, 7.753, 25.481], [7.944, 1.212, 25.112], [4.446, 10.238, 23.724], [2.695, 3.872, 24.012], [7.66, 6.029, 19.848], [0.896, 0.939, 19.397], [9.821, 6.28, 21.224], [6.447, 9.644, 17.93], [6.194, 9.125, 24.009], [9.694, 9.128, 23.998], [6.374, 10.068, 20.049], [8.193, 8.248, 17.603], [7.983, 8.657, 19.836], [4.445, 6.458, 25.108], [2.688, 7.756, 25.478], [9.687, 2.508, 25.49], [7.94, 7.713, 23.519], [0.865, 7.447, 21.542], [1.678, 5.873, 18.378], [9.696, 5.318, 25.531], [4.444, 4.987, 23.718], [4.493, 6.23, 19.635], [9.695, 7.759, 25.468], [4.502, 7.5, 21.37], [4.441, 2.46, 23.528], [2.693, 9.124, 24.004], [4.621, 8.861, 19.85], [4.194, 3.682, 20.221], [9.682, 8.756, 21.908], [6.242, 8.777, 21.806], [7.936, 7.327, 21.391], [9.696, 0.064, 25.529], [6.195, 5.312, 25.532], [2.557, 6.207, 21.429], [4.873, 1.066, 19.461], [7.989, 2.19, 21.356], [2.69, 0.062, 25.532], [6.08, 6.234, 21.712], [7.944, 4.991, 23.716], [0.947, 7.713, 23.515], [6.192, 2.504, 25.482], [9.693, 3.875, 24.012], [6.179, 3.53, 21.852], [10.041, 0.12, 10.501], [1.166, 3.807, 20.121], [9.355, 4.272, 17.292], [6.914, 1.193, 15.718], [9.643, 3.522, 21.827], [4.136, 9.163, 15.559], [4.717, 8.274, 17.57], [9.651, 6.906, 18.15], [10.206, 7.563, 14.571], [2.752, 10.086, 19.992], [9.767, 5.444, 15.09], [2.07, 9.957, 10.532], [2.614, 8.482, 11.837], [2.649, 9.007, 18.018], [2.138, 8.477, 14.009], [1.352, 7.039, 16.025], [9.447, 4.87, 19.482], [1.33, 2.627, 16.683], [9.694, 10.019, 20.083], [9.569, 2.693, 12.357], [0.906, 4.818, 16.528], [2.67, 2.39, 14.934], [10.11, 9.457, 17.868], [3.179, 0.409, 13.876], [3.12, 6.473, 14.666], [0.978, 8.552, 19.921], [8.901, 0.748, 12.115], [6.609, 6.921, 17.546], [2.395, 4.569, 15.021], [5.794, 1.934, 17.475], [5.441, 0.416, 14.147]]}, "structure_after_r2SCAN": {"cell_angstrom": [10.5, 10.5, 31.0], "elements": "O Si O O O Si Si Si Si O O Si O O Si O O Si O O O Si O O O O O Si Si Si O O O O O Si O Si O Si O O O Si Si O O O Si Si O O Si O Si O O O O O O Si O O Si O O O O O O Si Hf O O Hf O Hf O Hf O O Hf O Hf O O O O O Hf Hf Hf O O Hf O O O Hf O Hf O Hf O O O O Hf Hf Hf Hf O Hf O O O Hf O O O O O Hf O Hf O O O O Hf O O O O Hf O O O O O Hf O O O O O O O Eu O Eu Eu O O Lu O O O Eu O Lu O Lu Eu O O Lu O Lu O O Lu Eu", "tags": "000101101000011110101101111000110100010111000001100111101000011001010111222211211122221111112221221122221111221112222112212122111112211121222211111111111111111111111111111111", "positions_angstrom": [[9.705, 2.914, 5.542], [5.353, 4.503, 6.953], [2.316, 9.972, 6.067], [6.41, 3.296, 10.742], [0.91, 6.389, 7.883], [10.473, 6.824, 11.169], [8.812, 4.047, 15.476], [0.956, 6.766, 6.284], [2.791, 9.371, 14.648], [6.154, 0.969, 8.148], [7.594, 1.298, 5.98], [10.492, 2.656, 8.692], [0.578, 3.699, 7.597], [7.372, 8.399, 10.694], [5.015, 2.646, 11.352], [4.869, 5.837, 15.866], [9.141, 0.164, 14.022], [9.18, 1.547, 6.319], [5.38, 9.784, 9.976], [6.654, 5.392, 6.574], [1.708, 3.52, 11.934], [6.23, 5.169, 16.5], [1.204, 1.643, 9.07], [8.619, 7.953, 15.401], [-0.111, 7.977, 12.253], [4.944, 1.983, 12.817], [10.537, 5.353, 11.914], [7.882, 5.614, 7.579], [3.874, 9.891, 6.604], [2.011, 6.292, 9.068], [1.682, 9.987, 15.638], [6.492, 6.041, 10.354], [5.508, 2.968, 6.436], [1.364, 7.203, 10.299], [10.183, 0.298, 5.969], [0.75, 9.684, 6.532], [4.953, 0.424, 5.901], [7.701, 7.068, 9.868], [9.308, 1.839, 7.917], [2.747, 4.698, 11.423], [6.923, 10.52, 12.093], [4.191, 4.029, 11.457], [0.666, 5.363, 5.46], [6.073, 1.426, 6.583], [3.725, 6.947, 6.766], [9.153, 5.271, 6.734], [5.13, 4.514, 8.574], [2.325, 4.932, 9.857], [10.584, 3.717, 11.574], [10.303, 4.247, 6.276], [4.221, 5.457, 6.308], [10.154, 3.535, 10.008], [0.94, 0.068, 9.567], [5.018, 8.726, 12.271], [6.345, 4.544, 9.695], [3.804, 10.355, 8.168], [8.589, 2.614, 14.794], [2.442, 7.147, 5.83], [4.506, 8.368, 6.529], [0.769, 9.697, 8.166], [0.193, 8.203, 6.066], [6.178, 9.315, 11.279], [7.34, 4.745, 15.403], [7.91, 7.113, 8.23], [4.909, 0.551, 9.117], [2.908, 6.082, 12.274], [7.689, 4.542, 8.8], [4.45, 1.708, 10.142], [3.37, 6.848, 8.362], [5.994, 3.874, 17.506], [9.193, 6.635, 10.254], [8.574, 1.047, 15.226], [1.187, 5.948, 24.72], [1.179, 1.946, 23.152], [1.187, 4.471, 23.336], [4.685, 0.694, 24.732], [9.984, 0.561, 21.244], [0.747, 0.563, 17.01], [2.937, 4.798, 25.152], [1.008, 1.778, 20.96], [4.465, 1.469, 15.727], [7.851, 2.963, 19.44], [6.434, 3.357, 23.626], [6.437, -0.454, 25.159], [1.183, 0.691, 24.732], [8.183, 9.725, 23.338], [6.477, 0.488, 21.3], [2.948, 1.07, 21.12], [2.994, 8.326, 21.518], [8.2, 0.321, 19.452], [6.342, 4.372, 19.797], [4.888, 1.65, 20.974], [8.185, 5.947, 24.723], [4.682, 7.195, 23.145], [1.185, 9.726, 23.331], [3.007, 4.626, 19.424], [2.934, 1.988, 25.106], [8.18, 1.947, 23.146], [9.425, 0.922, 16.598], [1.128, 7.474, 17.573], [6.438, 7.237, 25.1], [8.184, 0.696, 24.73], [4.686, 9.722, 23.343], [2.935, 3.356, 23.63], [7.909, 5.551, 19.527], [1.075, 0.573, 19.065], [10.07, 5.851, 20.856], [6.694, 9.16, 17.65], [6.435, 8.609, 23.628], [9.934, 8.612, 23.616], [6.616, 9.597, 19.716], [8.374, 7.839, 17.291], [8.23, 8.199, 19.516], [4.686, 5.942, 24.727], [2.929, 7.24, 25.097], [9.927, 1.992, 25.108], [8.181, 7.197, 23.138], [1.115, 6.988, 21.169], [1.827, 5.437, 18.053], [9.936, 4.802, 25.15], [4.684, 4.471, 23.337], [4.729, 5.782, 19.275], [9.935, 7.242, 25.087], [4.734, 7.022, 21.004], [4.682, 1.943, 23.147], [2.934, 8.608, 23.622], [4.869, 8.41, 19.536], [4.449, 3.229, 19.798], [9.932, 8.288, 21.56], [6.488, 8.299, 21.462], [8.186, 6.854, 21.033], [9.936, -0.452, 25.148], [6.435, 4.796, 25.151], [2.792, 5.74, 21.032], [5.084, 0.605, 19.119], [8.212, 1.701, 20.984], [2.93, -0.455, 25.151], [6.305, 5.767, 21.348], [8.184, 4.474, 23.335], [1.187, 7.196, 23.134], [6.432, 1.988, 25.101], [9.933, 3.359, 23.631], [6.399, 3.071, 21.496], [10.076, 0.099, 10.437], [1.466, 3.375, 19.835], [9.531, 3.84, 16.934], [7.006, 0.755, 15.61], [9.857, 3.052, 21.43], [4.21, 8.808, 15.254], [4.922, 7.843, 17.244], [9.848, 6.488, 17.756], [10.254, 7.166, 14.29], [2.984, 9.661, 19.648], [9.946, 4.961, 14.744], [2.125, 9.96, 10.49], [2.841, 8.526, 11.712], [2.839, 8.562, 17.697], [2.19, 8.138, 13.758], [1.515, 6.655, 15.735], [9.708, 4.366, 19.13], [1.502, 2.273, 16.271], [9.923, 9.562, 19.755], [9.738, 2.658, 12.381], [1.067, 4.455, 16.166], [2.904, 2.188, 14.387], [10.285, 9.06, 17.551], [3.173, -0.004, 13.539], [3.279, 6.247, 14.425], [1.169, 8.118, 19.575], [8.999, 0.747, 12.024], [6.845, 6.467, 17.282], [2.603, 4.345, 14.721], [5.85, 1.618, 17.19], [5.506, 0.088, 13.964]]}, "run_times": ["melt and quench of 2 cells with the learned potential PET-MAD, 64 runs (174 atoms): 2,977 to 5,186 s each on 4 vCPUs (AMD EPYC, Intel Xeon).", "r²SCAN relaxation in VASP, 128 runs (174 atoms): 2,202 to 7,858 s each on 16 vCPUs (AMD EPYC, Intel Xeon).", "HSE06 single point in VASP, 4 runs (174 atoms): 1,638 to 2,605 s each on 16 vCPUs (AMD EPYC, Intel Xeon)."]}